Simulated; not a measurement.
{"fragment": "cyclo[C(CH2CH3)(SiH3)CHCHCHCH]", "formula": "SiC7H12", "face": "CsCl-type RuSi(110)", "about": "Part of a network of reactions for the thermal atomic layer deposition of RuSi on itself. The slab was cut from the crystal at rev-vdW-DF2's lattice (a = 2.931 Å), and is 6.3 Å thick, with its lowest 50% of atoms held and Ru and Si outermost. In rev-vdW-DF2 it had the lowest surface energy of 8 endings of 5 low-index faces that aren't polar, each in its smallest cell, at chemical potentials midway between those of the film's equilibria with its two neighbouring solids. In rev-vdW-DF2's tests of this slab with Cl, CO and an adatom, a finer k-mesh than the energies' moved an energy of adsorption by up to 0.03 eV (1.5%), a wider cell (where the site was the same) by 0.02 eV (1.1%), and more held layers by 0.04 eV (2.2%), where the percentages are of those energies' mean size. The film is taken to be this form of the crystal, though it may grow in another, or be amorphous.", "method": "Plane-wave PAW DFT. rev-vdW-DF2 made the structures and vibrations, from starts that learned potentials proposed, and r²SCAN+rVV10, optB88-vdW and RPBE are single points on those structures. optB88-vdW is close kin to rev-vdW-DF2, so their agreement shows little, and RPBE has no dispersion, so it binds large fragments too weakly. A star marks what is adsorbed. Each fragment is alone in its cell on a clean face, where a film that grows is crowded and rough. Energies are electronic, with no zero-point energy unless they say so. The slab is Ru32Si32, with its lowest 32 atoms held, in a cell of 0.97 nm² by 25 Å, with a dipole correction. Its k-mesh is 2×2 shifted for structures and 3×3 for energies, which are extrapolated from a Gaussian smearing of 0.2 eV. Each energy had a search for lower electronic states. rev-vdW-DF2's also tested for a magnet, and the other methods have spin only where it found one. Free molecules and solids were relaxed in rev-vdW-DF2 too, in cells and meshes of their own, and each method has one cutoff for them and the slab. Atoms count as bonded within 1.22 times the sum of their covalent radii plus 0.1 Å, and hollows of different stacking aren't told apart. Wavenumbers are with the slab held still, so by the reduced mass the stretch of a bond to one of its atoms is too low, by up to about half where that atom is much the lighter.", "search": "The learned potential PET-MAD relaxed 112 starts, which were made by bringing the free molecule down onto the face, and as that could put its centre on the slab, 72 more that were docked. It then tried 96 changes to the lowest. Another learned potential relaxed 144 more starts. DFT relaxed 2 of the proposed structures.", "known_errors": ["Against 9 binding energies of H, O and small molecules on Ru, Rh and Ir, derived from measurements, the mean absolute error was 0.33 eV (29% of the mean size) in rev-vdW-DF2, 0.49 (43%) in r²SCAN+rVV10, 0.33 (29%) in optB88-vdW and 0.29 (25%) in RPBE. In rev-vdW-DF2, all of them were too strong. RPBE's error is mostly that of NH₃ and two alkanes, which it binds too weakly or not at all. In rev-vdW-DF2, 7 differences between them of over 0.2 eV (0.61 on average) were 25% off, and 100% had the right sign. So rev-vdW-DF2 missed our pass mark (0.2 eV and 25%, with differences under 50% off and 85% right in sign). Trends between faces are barely tested. No measured case had a halogen, a precursor or a large ligand, or was on Mo or a compound.", "A random 75 early fragments were searched again, about three times as hard and from another seed. In rev-vdW-DF2 that found a state over 0.1 eV lower (3% of a mean formation energy) in 6 of them, by at most 0.8 eV. The larger ones among them had had about 50 to 65 starts on PET-MAD, where later ones have 112."], "first_starts_that_became_something_else_on_PET-MAD": {"cyclo[C(CH2CH3)(SiH2)CHCHCHCH]* + H*": 36, "cyclo[C(CH2CH3)(SiH)CHCHCHCH]* + 2 H*": 2}, "adsorption_energy_eV": {"reaction": "cyclo[C(CH2CH3)(SiH3)CHCHCHCH](g) → cyclo[C(CH2CH3)(SiH3)CHCHCHCH]*", "rev-vdW-DF2": -2.49, "r²SCAN+rVV10": -2.72, "optB88-vdW": -2.17, "RPBE": -0.6, "range": "2.12 eV, 106% of their mean size (0.55 eV without RPBE)", "signs": "agree"}, "formation_energy_eV": {"reaction": "7 CH4(g) + SiH4(g) → cyclo[C(CH2CH3)(SiH3)CHCHCHCH]* + 10 H2(g)", "rev-vdW-DF2": 4.72, "r²SCAN+rVV10": 5.44, "optB88-vdW": 5.01, "RPBE": 7.72, "range": "3.00 eV, 52% of their mean size (0.72 eV without RPBE)", "signs": "agree"}, "desorption": {"about": "Whole, by detailed balance with an ideal gas, assuming that every collision sticks with no barrier, on 15 sites a nm². It may react sooner. The adsorbate's atoms vibrate harmonically on a rigid slab, with imaginary modes and those under 50 cm⁻¹ raised to that, which understates the entropy of what is loosely bound.", "°C": [200, 300, 400], "rev-vdW-DF2_zero_point_change_on_adsorbing_eV": -0.03, "free_energy_of_adsorption_at_10_Pa_eV": {"rev-vdW-DF2": [-0.98, -0.65, -0.34], "r²SCAN+rVV10": [-1.21, -0.88, -0.56], "optB88-vdW": [-0.65, -0.33, -0.01]}, "log10_rate_constant_per_s": {"rev-vdW-DF2": [-6.6, -1.9, 1.3], "r²SCAN+rVV10": [-9.0, -3.9, -0.4], "optB88-vdW": [-3.1, 0.9, 3.7], "range": [5.9, 4.8, 4.1]}, "unbound_at_this_structure_or_too_weakly_bound_for_a_rate_in": ["RPBE"]}, "in_rev-vdW-DF2": {"bonded": "Si to 2 Ru and 1 Si; H to 1 Ru (×2); C to 1 Ru (×4)", "bonds_to_the_slab_Å": {"Si9–Ru(s)": [2.44, 2.45], "Si9–Si(s)": [2.66], "H11–Ru(s)": [1.69], "H12–Ru(s)": [1.69], "C13–Ru(s)": [2.33], "C15–Ru(s)": [2.27], "C17–Ru(s)": [2.26], "C19–Ru(s)": [2.33]}, "own_bonds_Å": {"C1–C5": 1.53, "C5–C8": 1.57, "C8–Si9": 1.96, "Si9–H10": 1.5, "Si9–H11": 1.82, "Si9–H12": 1.81, "C8–C13": 1.53, "C13–C15": 1.42, "C15–C17": 1.49, "C8–C19": 1.54, "C17–C19": 1.42}, "bader_charge_e": -0.18, "bader_charges_e": {"C1": 0.03, "C5": 0.05, "C8": -0.59, "Si9": 1.97, "C13": -0.13, "C15": -0.13, "C17": -0.12, "C19": -0.13}, "work_function_eV": {"clean": 5.14, "with_it": 4.08}, "d_band_centre_of_the_bonded_atoms_when_clean_eV": -1.33, "largest_move_of_a_slab_atom_Å": 0.22, "wavenumbers_cm-1": "85 94 135 154 169 183 207 262 297 334 350 370 373 382 405 443 559 592 600 735 747 772 781 802 805 861 872 875 892 910 925 962 980 1015 1037 1054 1089 1113 1217 1260 1291 1296 1320 1364 1368 1428 1447 1452 1704 1723 2110 2909 2945 2951 3010 3016 3067 3083 3092 3099", "poses_and_their_eV_above_it_on_the_structures_mesh": [["Si to 2 Ru and 1 Si; H to 1 Ru (×2); C to 1 Ru (×4)", 0.0], ["Si to 2 Ru and 1 Si; H to 1 Ru (×2); C to 1 Ru (×4)", 0.02]], "structure_Å": "C1 0.00 0.00 4.81; H2 -0.65 0.79 4.40; H3 -0.19 -0.06 5.89; H4 1.04 0.32 4.68; C5 -0.26 -1.36 4.16; H6 0.46 -2.10 4.55; H7 -1.26 -1.72 4.44; C8 -0.17 -1.39 2.59; Si9 -1.68 -0.34 1.92; H10 -2.43 0.15 3.12; H11 -2.98 -1.58 1.68; H12 -0.99 1.32 1.69; C13 1.25 -0.95 2.21; H14 1.63 0.01 2.56; C15 2.08 -2.10 2.15; H16 3.11 -2.13 2.51; C17 1.21 -3.31 2.15; H18 1.57 -4.27 2.52; C19 -0.14 -2.88 2.21; H20 -0.93 -3.53 2.59; Si(s) -0.40 -1.25 -0.22; Ru(s) -1.26 1.15 0.03; Ru(s) -2.94 -1.23 0.03; Ru(s) 2.06 -1.24 0.05; Ru(s) 0.41 -3.57 0.05"}, "run_times": ["a search for a fragment's poses with the learned potential PET-MAD (84 atoms): 791 s on 16 vCPUs (AMD EPYC).", "relaxations with a learned potential, and not DFT (84 atoms): 30 s on one shared H100.", "rev-vdW-DF2 relaxation of a slab, 3 runs (64 to 84 atoms): 22 to 216 s each on 16 vCPUs (AMD EPYC, Intel Xeon).", "rev-vdW-DF2 single point on a slab, with a search for lower electronic states, 3 runs (64 to 84 atoms): 13 to 235 s each on 16 vCPUs (AMD EPYC).", "r²SCAN+rVV10 single point on a slab, with a search for lower electronic states, 2 runs (64 to 84 atoms): 79 to 395 s each on 16 vCPUs (AMD EPYC, Intel Xeon).", "optB88-vdW single point on a slab, with a search for lower electronic states, 2 runs (64 to 84 atoms): 22 to 28 s each on 16 vCPUs (AMD EPYC).", "RPBE single point on a slab, with a search for lower electronic states, 2 runs (64 to 84 atoms): 19 to 32 s each on 16 vCPUs (AMD EPYC).", "rev-vdW-DF2 force constants of an adsorbate by finite differences in the DFT code, 4 runs (84 atoms): 342 to 1,069 s each on 16 vCPUs (AMD EPYC, Intel Xeon)."]}